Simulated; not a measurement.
{"series": "Reduction of W(V) with 2 × fluoride, at a net charge of q, to W(IV), with a proton for each electron", "what_changes": "the net charge q, by protons", "about": "These values are gathered from the members' own records, and the series may have further members that aren't given here. A pair of members is compared in the methods that have both. The methods disagree on it if two put it in opposite orders, each by more than any stated margin, and it's otherwise too close to tell if one is within that margin. Signs are counted likewise. A percentage is null where the mean size is within the margin. Agreement between methods doesn't show that they're right.", "quantities": [{"quantity": "standard potential against the hydrogen electrode, in V, with 12 outer waters", "methods_and_checks": ["Single points in def2-TZVPD and SMD water, with any CCSD(T) in a local approximation (DLPNO) and near its basis limit, on B3LYP-D4's structures and vibrations of the lowest forms that a learned potential proposed, at 25 °C. Any CCSD(T) has ωB97M-V's outer waters. All methods share their arrangements, which scatter by about 6 kJ/mol a solute, so small differences between members may be chance. Against 76 potentials that were measured, or follow from measured constants, ωB97M-V's values with 12 outer waters were 0.20 V off on average (34% of their mean size), with a mean error of +0.12. The other methods' average misses were: PBE0-D3(BJ) 0.19, r²SCAN-D4 0.31, CCSD(T) 0.08 (on 12). Between like-charged cases that differ only in the ion or the ligand, the 104 changes were off by 35% of their measured mean size, and 96% of the 83 of 0.2 V or more had the right sign. Within one oxidation state, the 46 changes were off by 14% of their measured mean size, and 100% of the 35 of 0.2 V or more had the right sign. The check of ωB97M-V, whose marks were 0.3 V, 50% and 85%, was passed."], "members": [{"member": "q = 0", "note": "[WOF₂(OH)(H₂O)₂] + H⁺ + e⁻ ⇌ [WF₂(OH)₂(H₂O)₂].", "ωB97M-V": -0.77, "PBE0-D3(BJ)": -0.77, "r²SCAN-D4": -1.02}, {"member": "q = −1", "note": "[WOF₂(OH)₂]⁻ + H₂O + H⁺ + e⁻ ⇌ [WF₂(OH)₃(H₂O)]⁻.", "ωB97M-V": -0.79, "PBE0-D3(BJ)": -1.02, "r²SCAN-D4": -1.14}], "agreement": {"margin": 0.05, "all methods": {"on_each_member's_sign": {"agree": 2, "disagree": 0}, "on_each_pair's_order": {"agree": 0, "disagree": 0, "too_close_to_tell": 1}}, "PBE0-D3(BJ) against ωB97M-V": {"on_each_member's_sign": {"agree": 2, "disagree": 0}, "on_each_pair's_order": {"agree": 0, "disagree": 0, "too_close_to_tell": 1}, "mean_difference": -0.115, "mean_absolute_difference_as_percent_of_the_mean_size": 14.7, "mean_absolute_difference_in_changes_between_members_as_percent_of_their_mean_size": null}, "r²SCAN-D4 against ωB97M-V": {"on_each_member's_sign": {"agree": 2, "disagree": 0}, "on_each_pair's_order": {"agree": 0, "disagree": 0, "too_close_to_tell": 1}, "mean_difference": -0.3, "mean_absolute_difference_as_percent_of_the_mean_size": 38.5, "mean_absolute_difference_in_changes_between_members_as_percent_of_their_mean_size": null}}}, {"quantity": "standard potential against the hydrogen electrode, in V, with no outer waters", "methods_and_checks": ["Single points in def2-TZVPD and SMD water, with any CCSD(T) in a local approximation (DLPNO) and near its basis limit, on B3LYP-D4's structures and vibrations of the lowest forms that a learned potential proposed, at 25 °C. Each species' form was chosen by ωB97M-V, allowing for outer waters, and so needn't be its lowest without them, or in another method. Against 76 potentials that were measured, or follow from measured constants, ωB97M-V's values with no outer waters were 0.47 V off on average (83% of their mean size), with a mean error of +0.43. The other methods' average misses were: PBE0-D3(BJ) 0.36, r²SCAN-D4 0.27, LC-ωPBE-D3(BJ) 0.44, CCSD(T) 0.29 (on 12). Between like-charged cases that differ only in the ion or the ligand, the 104 changes were off by 29% of their measured mean size, and 99% of the 83 of 0.2 V or more had the right sign. Within one oxidation state, the 46 changes were off by 18% of their measured mean size, and 100% of the 35 of 0.2 V or more had the right sign. The check of ωB97M-V, whose marks were 0.3 V, 50% and 85%, was missed."], "members": [{"member": "q = 0", "note": "[WOF₂(OH)(H₂O)₂] + H⁺ + e⁻ ⇌ [WF₂(OH)₂(H₂O)₂].", "ωB97M-V": -0.72, "PBE0-D3(BJ)": -0.78, "r²SCAN-D4": -1.0, "LC-ωPBE-D3(BJ)": -0.66}, {"member": "q = −1", "note": "[WOF₂(OH)₂]⁻ + H₂O + H⁺ + e⁻ ⇌ [WF₂(OH)₃(H₂O)]⁻.", "ωB97M-V": -1.06, "PBE0-D3(BJ)": -1.19, "r²SCAN-D4": -1.35, "LC-ωPBE-D3(BJ)": -1.03}], "agreement": {"margin": 0.05, "all methods": {"on_each_member's_sign": {"agree": 2, "disagree": 0}, "on_each_pair's_order": {"agree": 1, "disagree": 0}}, "PBE0-D3(BJ) against ωB97M-V": {"on_each_member's_sign": {"agree": 2, "disagree": 0}, "on_each_pair's_order": {"agree": 1, "disagree": 0}, "mean_difference": -0.095, "mean_absolute_difference_as_percent_of_the_mean_size": 10.7, "mean_absolute_difference_in_changes_between_members_as_percent_of_their_mean_size": 20.6}, "r²SCAN-D4 against ωB97M-V": {"on_each_member's_sign": {"agree": 2, "disagree": 0}, "on_each_pair's_order": {"agree": 1, "disagree": 0}, "mean_difference": -0.285, "mean_absolute_difference_as_percent_of_the_mean_size": 32.0, "mean_absolute_difference_in_changes_between_members_as_percent_of_their_mean_size": 2.9}, "LC-ωPBE-D3(BJ) against ωB97M-V": {"on_each_member's_sign": {"agree": 2, "disagree": 0}, "on_each_pair's_order": {"agree": 1, "disagree": 0}, "mean_difference": 0.045, "mean_absolute_difference_as_percent_of_the_mean_size": 5.1, "mean_absolute_difference_in_changes_between_members_as_percent_of_their_mean_size": 8.8}}}]}